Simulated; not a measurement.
{"formula": "Rb4Ta2S11", "space_group": "Pca2_1", "property": "effective masses", "method": {"name": "r²SCAN+rVV10 without spin–orbit coupling or phonons, as the bare bands' conductivity masses, averaged over each edge's carriers at 300 K", "program": "The DFT code and BoltzTraP2 26.3.1", "known_error": "We have no test on bands as narrow as its holes', whose masses depend strongly on the functional, and whose real carriers often hop as small polarons, while in our tests the electrons' masses of 12 semiconductors were 8% off HSE06's."}, "notes": ["A carrier's mass is the harmonic mean over directions.", "The distance to the next band is the least at one k-point, among the states within 0.1 eV of the edge.", "A density-of-states mass gives the effective density of states at 300 K, and can lie under the conductivity mass where a band isn't parabolic.", "Coordinates of k are in the reciprocal axes of the conventional cell.", "The remaining notes are on the crystal's structure and ground state.", "The gap in r²SCAN+rVV10 is typically 20 to 30% too narrow, by our tests."], "values": {"electron_mass_mₑ": 2.3, "electron_masses_by_direction_mₑ": {"along c": 1.2, "along b": 2.9, "along a": 7.0}, "electron_density_of_states_mass_mₑ": 2.9, "effective_density_of_conduction_states_at_300_K_per_cm3": 1.3e+20, "conduction_bottom_at": "zone-boundary point k = (0, 0.5, 0)", "distance_to_the_next_conduction_band_eV": 0.0, "hole_mass_mₑ": 9.5, "hole_masses_by_direction_mₑ": {"along b": 4.2, "along c": 21, "along a": 29}, "hole_density_of_states_mass_mₑ": 8.2, "effective_density_of_valence_states_at_300_K_per_cm3": 5.9e+20, "valence_top_at": "zone-boundary point k = (0, 0.5, 0)", "distance_to_the_next_valence_band_eV": 0.0}, "structure": {"cell": {"a": 13.38, "b": 7.675, "c": 18.049}, "sites": [["Rb", "4a", 0.0403, 0.2007, 0], ["Rb", "4a", 0.0786, 0.1801, 0.3009], ["Rb", "4a", 0.21, 0.8081, 0.1518], ["Rb", "4a", 0.2309, 0.6552, 0.9006], ["Ta", "4a", 0.0714, 0.2613, 0.7457], ["Ta", "4a", 0.1243, 0.2151, 0.5589], ["S", "4a", 0.0238, 0.4681, 0.6453], ["S", "4a", 0.0326, 0.0346, 0.6512], ["S", "4a", 0.0414, 0.7512, 0.0047], ["S", "4a", 0.0661, 0.4085, 0.4562], ["S", "4a", 0.0719, 0.7454, 0.3095], ["S", "4a", 0.1066, 0.5727, 0.7322], ["S", "4a", 0.1691, 0.0229, 0.8012], ["S", "4a", 0.1882, 0.2629, 0.852], ["S", "4a", 0.1926, 0.9972, 0.4935], ["S", "4a", 0.2365, 0.4183, 0.0745], ["S", "4a", 0.2491, 0.2415, 0.6609]], "relaxed_in": "r²SCAN+rVV10", "starting_structure": "a measured one from the Crystallography Open Database"}, "ground_state": {"method": "r²SCAN+rVV10", "program": "dft", "energy_above_hull_meV_per_atom": 3, "magnetic_order": "none"}, "run_times": {"this_property": ["r²SCAN+rVV10 single point with band energies, 7 runs (68 atoms, 6 k-points): from 17 s (bands at 1 k-point) to 12 min (bands at 320 k-points) on 16 vCPUs, summing to 37 min.", "BoltzTraP2, band interpolation and Boltzmann transport (68 atoms, 25 bands, 338 irreducible k-points): 6 s on 4 vCPUs (Intel Xeon).", "Together these used 10 vCPU-hours."]}}